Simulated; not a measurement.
{"formula": "Cu3In2GaSe6", "space_group": "C2", "property": "point defect", "of": {"defect": "In vacancy", "site": ["In", "2a", 0, 0.501, 0]}, "method": {"name": "r²SCAN supercell at one k-point, searched from several starting structures in PBEsol, corrected for its size, and set against HSE06's band edges", "program": "VASP 6.6.1, with our DFT code for the band edges and the permittivity, and pydefect 0.10.1 for the correction"}, "notes": ["Charges from +1 to −3 were calculated, in a supercell of 72 atoms whose images lie 11.5 Å apart. There, at one mean-value k-point, away from Γ, VASP relaxed 32 defect structures with PBEsol, and then, with r²SCAN, the best at each charge that the defect held. A relaxation stops, often at its first step in the second functional, once it is predicted to gain under 4 meV more in the first or 8 meV in the second, and that gain is counted. One that runs out of steps may have up to 50 meV left. The size correction (after Kumagai and Oba) uses a static permittivity of 11.7 to 12.3 by axis, from our DFT code's perturbation theory with r²SCAN. That functional gives this crystal a direct gap of only 0.20 eV, so the permittivity is a rough one, from a coarse k-mesh that avoids the points of high symmetry. Of three sites it is on the one that is lowest at a charge of −3, by 0.02 and 0.03 eV in PBEsol. Its other charges were started only there, and on another site its levels may differ.", "The remaining notes are on the crystal's structure and ground state.", "r²SCAN puts Cu's and Ag's filled d levels too high, so such a compound's gap is typically 0.6 to 1.1 eV too narrow, and can close."], "caution": "Some of these results are doubtful; see the notes after them.", "values": {"host_band_gap_eV": 0.95, "stable_charges": [1, -1, -2, -3], "further_charges_may_be_stable": true, "transition_levels": [{"charges": "+1/-1", "above_valence_band_eV": 0.06, "below_conduction_band_eV": 0.89}, {"charges": "-1/-2", "above_valence_band_eV": 0.31, "below_conduction_band_eV": 0.65}, {"charges": "-2/-3", "above_valence_band_eV": 0.59, "below_conduction_band_eV": 0.36}], "formation_energy_with_fermi_level_at_valence_band_top_eV": {"+1": 2.46, "-1": 2.59, "-2": 2.89, "-3": 3.48}, "formation_energy_with_fermi_level_in_mid_gap_eV": 1.94, "growth_for_these_energies": {"favours_the_defect": "most", "chemical_potentials_from_elements_at_0_K_eV": {"In": -1.76}, "in_equilibrium_with": ["elemental Se", "solid CuGaSe₂ from the Materials Project", "solid CuInSe₂ from the Materials Project", "solid Cu₂GaSe₃ from OQMD"]}, "opposite_growth": {"chemical_potentials_from_elements_at_0_K_eV": {"In": -0.49}, "in_equilibrium_with": ["elemental Cu", "solid CuInSe₂ from the Materials Project", "solid InSe from the Materials Project"], "adds_to_formation_energy_eV": 1.27}, "unpaired_electrons": {"+1": 0, "-1": null, "-2": 1, "-3": 0}}, "structure": {"cell": {"a": 8.107, "b": 11.491, "c": 12.828, "beta": 108.41}, "sites": [["Cu", "2a", 0, 0, 0], ["Cu", "2b", 0, 0.2508, 0.5], ["Cu", "4c", 0.1661, 0.502, 0.3288], ["Cu", "4c", 0.1717, 0.7517, 0.8412], ["In", "2a", 0, 0.501, 0], ["In", "2b", 0, 0.7516, 0.5], ["In", "4c", 0.1656, 1.0014, 0.3295], ["Ga", "4c", 0.1659, 0.2509, 0.8318], ["Se", "4c", 0.0745, 0.6287, 0.6802], ["Se", "4c", 0.0765, 0.8686, 0.1552], ["Se", "4c", 0.089, 0.3692, 0.1752], ["Se", "4c", 0.0968, 0.1321, 0.6652], ["Se", "4c", 0.2306, 0.3798, 0.4897], ["Se", "4c", 0.2326, 0.1303, -0.0034]], "relaxed_in": "r²SCAN", "starting_structure": "a calculated one from the Materials Project"}, "ground_state": {"method": "r²SCAN", "program": "our DFT code", "energy_above_hull_meV_per_atom": 4, "magnetic_order": "none"}, "notes_on_the_results": {"notes": ["Aligned by the mean electrostatic potential, HSE06's valence-band top lies 0.58 eV below r²SCAN's, and its conduction-band bottom 0.17 eV above r²SCAN's, whose gap is 0.20 eV with the supercell's settings. Unless it is said below, a deep level stays put while those edges move, so its depth changes by that edge's shift.", "The level (+1/−1) takes more than one electron at once, but there the charge 0 lies 0.02 eV higher by a hydrogen-like estimate, so near that a negative U isn't shown. At a charge of −1 and −2 the hole has a wide orbital made of the band's own states, so that hole's energy is counted from the valence-band top, and moves with it from r²SCAN to HSE06.", "At a charge of −3, its 4 nearest Se (at first 2.62 Å away) move about 0.25 Å inwards. At a charge of −2, with one unpaired electron, its 4 nearest Se (at first 2.62 Å away) move about 0.25 Å inwards. At a charge of −1, its 4 nearest Se (at first 2.62 Å away) move about 0.25 Å inwards. At a charge of +1, one Se atom nearby moves 3.1 Å, into the empty site, and then has 3 Se at 2.52 to 2.68 Å.", "These energies put the crystal 4 meV per atom above its competing phases of other formulas, which is within the functional's error, so it is taken as level with them, which narrows the chemical potentials' range or fixes them.", "The following capture's numbers are only for information, and aren't settled, since a carrier has a wide orbital, which so small a cell confines. At a charge of −3 the defect can capture a hole from the valence-band top, which frees 0.59 eV. The atoms then move, by 0.9 amu^½ Å in mass-weighted distance, and give 0.03 eV to phonons, so the emission peaks at 0.55 eV. They relax too little within the cell for the phonons' energy to be told from noise, but by a classical estimate the band is 0.10 eV wide at half its height at 300 K. As it came, that energy is 23 meV, for a Huang–Rhys factor of 1.4, which is only for information. The two states' parabolas cross 2.3 eV up, which is the classical barrier to capture without light. Any error in HSE06's gap passes into these energies.", "At a charge of −1 or above, the vacancy's holes can bond the anions around it in many ways. So further starting structures brought those anions together, or moved one towards the empty site. The most promising new structures, if any, were also relaxed in r²SCAN, and count where it finds them clearly lower. A still lower one isn't ruled out. The spin isn't settled, since with two unpaired electrons the charge of −1 lies only about 0.02 eV higher than with none.", "With the Fermi level at the valence-band top, Cu on In's site and a distant vacancy of Cu together cost 1.3 eV less, so there this vacancy may turn into such a pair.", "The size correction reaches 1.8 eV, so the energy at a charge of −3 is less sure. The level (+1/−1) lies so near the valence-band top that the charge +1 may not be stable. Each charge's spin was chosen at a k-point that splits degenerate levels, and in PBEsol unless another came close there, so a higher one may be the true one. At a charge of +1 it has in effect become Se on In's site beside a vacancy of Se. No barrier to that change was calculated, so a plain vacancy may persist, with other levels. Only the nearest neighbours are listed, so longer bonds may be left out."], "on_the_method": {"known_error": "This sort of defect wasn't checked systematically, but donors' levels deeper than 0.1 eV were 0.4 eV from measured ones on average, and anion vacancies' 0.6 eV; formation energies were 0.5 eV off for Schottky and Frenkel pairs, nearly all in halides, and a like calculation of neutral oxygen vacancies was 0.8 eV off."}}, "run_times": {"this_property": ["Our DFT code, r²SCAN single point (24 atoms, 18 k-points): 31 s on 4 vCPUs (AMD EPYC).", "Our DFT code, HSE06 single point, 2 runs (24 atoms, 30 k-points): 5.0 to 5.2 min each on 32 vCPUs (AMD EPYC).", "Our DFT code, HSE06 single point with band energies (24 atoms, 30 k-points, bands at 5 k-points): 8.4 min on 32 vCPUs (AMD EPYC).", "Our DFT code, r²SCAN single point with band energies (24 atoms, 45 k-points, bands at 4 k-points): 22 s on 16 vCPUs (AMD EPYC).", "Our DFT code, r²SCAN DFPT permittivity and Born charges with their ground state (24 atoms, 18 k-points): 20 min on 16 vCPUs (AMD EPYC).", "Our DFT code, r²SCAN DFPT Γ-point phonons with their ground state (24 atoms, 18 k-points): 3.8 min on 16 vCPUs (AMD EPYC).", "pydefect, finite-size charge corrections, 36 runs: 2 to 3 s each on 4 vCPUs (AMD EPYC), summing to 90 s.", "Its runs, timed or not, include those on the perfect crystal, and any on an element, but not those behind its hull of competing phases."]}}